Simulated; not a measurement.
{"formula": "LiNpClF4", "space_group": "C2/m", "property": "band gap", "method": {"name": "HSE06, without phonons or spin–orbit coupling", "program": "dft", "known_error": "We have no test on such magnets, and in our tests on four magnetic dioxides of actinides HSE06 missed the measured gap by 0.3 eV on average."}, "notes": ["The least direct gap is taken within one spin.", "Spin–orbit coupling, which is left out, splits a partly filled f shell, and may change this gap markedly.", "Coordinates of k are in the reciprocal axes of the conventional cell.", "The remaining notes are on the crystal's structure and ground state.", "A partly filled 5f shell has several states in r²SCAN, and a calculation can end in one that is up to 0.1 eV per atom above the lowest, with another gap and another ranking of the magnetic orders.", "The ground state's moments on neptunium are the spins alone, without the orbital moments that spin–orbit coupling brings. The real moments on neptunium, and their order, may be quite different, or they may vanish.", "r²SCAN puts the filled 5f levels of neptunium too high and the empty ones too low, so the real gap may be much wider than r²SCAN's, as it was by 1.5 to 2 eV in our tests of three dioxides.", "r²SCAN can choose the wrong magnetic order, or give one to a crystal that really has none."], "caution": "The crystal's structure or ground state is in some doubt; see the notes after the results.", "values": {"band_gap_eV": 3.6, "gap_type": "indirect, but nearly direct", "valence_top_at": "Γ", "conduction_bottom_at": "zone-boundary point k = (1, 0, 0)", "least_direct_gap_eV": 3.62, "least_direct_gap_at": "zone-boundary point k = (1, 0, −0.5)", "band_gap_with_spin_orbit_eV": null}, "structure": {"cell": {"a": 10.267, "b": 7.095, "c": 6.885, "beta": 107.55}, "sites": [["Li", "4i", 0.13, 0, 0.2738], ["Np", "4i", 0.2706, 0, 0.8743], ["Cl", "4i", 0.4946, 0, 0.2358], ["F", "4i", 0.0557, 0, 0.8256], ["F", "4i", 0.198, 0, 0.5516], ["F", "8j", 0.2126, 0.1882, 0.148]], "relaxed_in": "r²SCAN", "starting_structure": "a calculated one from the Alexandria database"}, "ground_state": {"method": "r²SCAN", "program": "dft", "energy_above_hull_meV_per_atom": 17, "band_gap_eV": 1.47, "band_gap_with_spin_orbit_eV": 1.37, "magnetic_order": "ferromagnetic", "kind_of_order_is_decided_in_this_method": false}, "notes_on_the_results": {"notes": ["Both edges belong to the majority spin.", "HSE06 with spin–orbit coupling isn't set up here for magnets. The change that the coupling makes in r²SCAN would leave a gap of 3.51 eV, but what it does to this partly filled shell there needn't hold in HSE06.", "The remaining notes are on the crystal's structure and ground state.", "The magnetic order is undecided, since the lowest states are too close to rank with confidence.", "The gap depends on the order: in r²SCAN and on the same k-points, another state, with opposed spins and no net moment, has a gap that is 0.17 eV wider."]}, "run_times": {"this_property": ["HSE06 single point with band energies, 2 runs (14 atoms, 30 k-points, bands at 5 k-points, spin-polarised): 3.2 to 3.5 min each on 16 vCPUs (Intel Xeon).", "PBEsol+U single point, 2 runs (14 atoms, 12 k-points, spin-polarised): 9 to 19 s each on 4 vCPUs (Intel Xeon).", "PBEsol+U search for the lowest filling of the orbitals (14 atoms, 12 k-points, spin-polarised, light settings): 95 s on 4 vCPUs (Intel Xeon).", "Together these used 1.9 vCPU-hours."]}}